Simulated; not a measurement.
{"material": "amorphous SiO₂/largely crystalline HfO₂ with an oxide layer of 75% Y and 25% Ti", "family": "dipole layers between amorphous silica and largely crystalline hafnia", "design": {"dopant": "Ti", "codopant": "Y", "share": 75}, "added_cations_1e14_per_cm2": {"Ti": 1.81, "Y": 5.44}, "method": "Learned potentials made this structure. NEP89 quenched the two films, and PET-MAD relaxed them, and then, with every mass set to 25 u, melted the middle of the stack at 5000 K, held it at 3200 K for 4.5 ps, cooled it to 1400 K in 9 ps and then to 100 K, and relaxed it. r²SCAN at 500 eV (PAW, Γ point, dipole correction) then relaxed it for up to 12 steps, towards 0.12 eV/Å. Atoms tagged 0 stayed where the potentials put them, and those tagged 2 moved as one body. The undoped stacks' and crystalline oxides' values were calculated beforehand in the DFT code, with the same PAW files. A threshold shift is the vacuum step of a blank, which is the same stack with a layer of HfO₂, less this stack's.", "check_against_measurements": "This method missed its check: for six elements, differences between mean shifts were 0.32 V off, where 0.25 was allowed and predicting no change gives 0.44. That supports a large change's direction, and not its size. The other quantities are unchecked. Measured with Ti alone, in other stacks: about +0.25 V for 1 nm of its oxide (Maeng et al., Applied Physics Letters 96, 082905, 2010). Measured with Y alone, in other stacks: −0.14 V for 0.1 nm of its oxide, and −0.22 V for 0.7 nm (Zheng et al., IEEE Transactions on Electron Devices, 2022).", "limits": "There is no silicon channel, gate metal or fixed charge, and the layer was put at the interface by hand. The potentials have no explicit long-range electrostatics. PET-MAD's energies favour large dipoles more than r²SCAN's do, so it probably exaggerates differences between layers. The slab's free faces can set its gap. The melt's height is fixed by an assumed volume for each oxide, which the added thickness mostly repeats.", "note": "This is one small glass. Its step scatters from glass to glass by 0.6 to 1.2 V, depending on the layer, so only the mean of many is a prediction. A state's shares are as the DFT code divides it among the atoms, and another division would give other shares.", "zero_of_the_shifts": "The blank only adds HfO₂ to HfO₂, which should shift nothing, yet its vacuum step lies 0.26 ± 0.05 V from that of the stack with no layer, for an unknown cause. So the zero of these shifts is unsure by about that much, and those from the blank were mostly more negative than the measured ones. This layer's mean shift is negative from the blank and positive from the stack with no layer, so the calculation doesn't show which way it moves a threshold.", "threshold_shift_of_all_cells_V": {"mean": -0.217, "standard_error": 0.07, "cells": 128, "mean_from_the_stack_with_no_layer": 0.047}, "r2SCAN": {"vacuum_step_hafnia_less_silica_eV": -1.718, "slab_gap_eV": 3.594, "highest_filled_state_shares": {"O": 0.94, "Si": 0.03, "Hf": 0.0, "Ti": 0.01, "Y": 0.02}, "lowest_empty_state_shares": {"O": 0.23, "Si": 0.01, "Hf": 0.0, "Ti": 0.73, "Y": 0.02}, "threshold_shift_V": 0.148, "largest_force_left_eV_per_angstrom": 0.099, "dopants": {"Ti": {"effective_coordination_number": 4.02, "oxygen_bond_angstrom": 1.849, "share_of_its_oxygens_on_Si": 0.78, "share_of_its_oxygens_on_Hf": 0.0}, "Y": {"effective_coordination_number": 5.03, "oxygen_bond_angstrom": 2.255, "share_of_its_oxygens_on_Si": 0.36, "share_of_its_oxygens_on_Hf": 0.55}}, "Si_O_Si_bridges": 42, "oxygens_on_one_Si": 12, "O_O_bonds": 0}, "structure_from_the_learned_potentials": {"cell_angstrom": [10.5, 10.5, 29.0], "elements": "O Si Si O O Si Si O O Si O O O O O O Si Si O O O O O Si O O O O O Si O O Si Si Si O O O O O Si O Si O O Si O Si O O O O O O Si Si Si O Si O Si O O O O O Si Si Si O O O O O O O Hf O O Hf Hf O Hf O Hf O O Hf O O O Hf O O Hf O Hf O O Hf O O O O Hf O O O Hf Hf O O O Hf O Hf O Hf O O O Hf O Hf O Hf O O O Hf O O Hf O O Hf O Hf O O O Hf O O O O Ti Y Y Y Y Y O O Y O O Ti O O O O O O O", "tags": "011101101001001000001100111100000101100011010011010001100011010011011000122121121211212112122221111211222212211222212111211221121211122122112122111111111111111111111", "positions_angstrom": [[3.617, 1.126, 7.318], [1.324, 1.72, 10.684], [8.129, 0.636, 11.849], [8.418, 1.056, 10.313], [2.63, 7.328, 5.492], [6.978, 5.657, 11.601], [0.698, 4.531, 11.831], [6.095, 4.151, 5.728], [9.675, 8.474, 13.227], [1.507, 3.139, 6.114], [9.418, 0.23, 5.945], [1.345, 7.906, 9.671], [2.141, 4.634, 5.875], [0.182, 6.115, 5.937], [6.048, 2.835, 10.101], [10.441, 2.784, 5.782], [6.279, 2.517, 5.919], [1.749, 6.162, 6.268], [7.219, 9.412, 6.797], [8.988, 1.961, 7.868], [4.234, 9.378, 13.585], [0.586, 3.111, 11.022], [2.459, 2.173, 5.218], [8.832, 9.543, 6.898], [3.83, 6.923, 13.228], [4.311, 8.368, 11.004], [9.396, 7.906, 10.648], [3.166, 6.435, 16.52], [9.32, 8.074, 6.502], [2.61, 7.685, 8.587], [4.846, 8.746, 6.258], [6.202, 2.205, 7.518], [6.778, 5.261, 6.719], [8.6, 8.186, 12.031], [9.443, 6.507, 6.873], [0.402, 0.977, 9.583], [7.126, 1.909, 12.298], [1.699, 2.822, 7.709], [9.465, 6.393, 8.505], [7.808, 2.2, 5.467], [1.818, 6.251, 15.595], [6.062, 6.405, 10.512], [3.26, 8.761, 6.035], [7.713, 6.846, 12.427], [5.09, 1.649, 5.202], [9.194, 1.832, 6.243], [2.758, 1.811, 9.881], [3.568, 8.417, 12.48], [9.324, 9.931, 8.396], [7.951, 4.421, 11.084], [3.969, 6.852, 8.901], [2.619, 8.9, 7.512], [6.53, 4.688, 8.219], [1.402, 0.832, 12.044], [6.795, 3.273, 11.455], [3.077, 2.262, 8.345], [6.088, 8.315, 7.164], [6.265, 6.781, 6.674], [10.448, 6.954, 9.808], [2.135, 5.032, 14.606], [3.602, 1.123, 5.687], [5.951, 4.497, 12.264], [8.343, 5.433, 6.374], [1.749, 6.509, 7.875], [7.663, 9.544, 11.85], [9.319, 0.676, 12.939], [5.746, 3.326, 8.596], [9.405, 0.904, 9.045], [5.111, 7.516, 9.875], [5.972, 8.356, 8.797], [3.092, 10.142, 5.184], [4.138, 3.494, 8.445], [6.765, 0.987, 18.082], [0.339, 7.974, 21.792], [0.388, 9.725, 23.747], [9.427, 9.741, 19.695], [1.754, 9.723, 22.272], [1.707, 4.444, 18.323], [4.663, 4.244, 14.48], [7.002, 2.716, 22.29], [0.093, 7.954, 19.617], [5.591, 0.971, 21.802], [8.129, 2.724, 18.2], [4.199, 4.504, 18.086], [9.594, 4.467, 23.382], [1.544, 7.91, 18.221], [8.446, 9.721, 23.812], [0.138, 4.46, 19.608], [10.285, 4.61, 13.164], [8.114, 4.466, 22.004], [9.359, 4.372, 17.883], [7.002, 6.217, 22.29], [3.189, 9.721, 23.806], [8.448, 6.221, 23.812], [1.753, 2.722, 22.269], [6.527, 9.711, 20.087], [5.64, 7.841, 19.676], [9.51, 6.201, 19.647], [4.384, 2.824, 19.963], [7.006, 9.718, 22.286], [1.469, 9.77, 20.092], [4.087, 8.26, 18.458], [5.632, 2.717, 23.763], [5.587, 4.466, 21.804], [1.752, 6.223, 22.272], [2.868, 7.974, 21.988], [9.403, 8.0, 17.857], [8.117, 7.968, 21.999], [9.592, 7.969, 23.382], [5.524, 4.529, 19.672], [8.351, 6.245, 16.002], [5.588, 7.962, 21.803], [8.447, 2.716, 23.816], [9.595, 0.97, 23.381], [5.633, 6.215, 23.763], [2.65, 9.704, 18.358], [0.337, 4.472, 21.79], [5.627, 1.103, 19.732], [8.43, 9.68, 16.097], [0.614, 10.312, 14.698], [0.39, 2.722, 23.748], [2.937, 2.751, 18.581], [6.884, 2.79, 20.046], [4.336, 4.47, 23.384], [5.632, 9.719, 23.753], [2.859, 6.219, 18.566], [1.494, 6.237, 20.159], [2.871, 0.971, 21.986], [9.303, 1.031, 17.86], [4.336, 7.97, 23.384], [4.314, 6.212, 19.953], [6.864, 7.929, 18.076], [0.113, 1.003, 19.582], [2.867, 4.475, 21.988], [0.388, 6.221, 23.748], [8.094, 9.73, 18.09], [0.342, 0.976, 21.79], [4.337, 0.969, 23.383], [1.503, 1.105, 18.016], [1.516, 2.641, 20.148], [8.119, 0.969, 21.996], [8.181, 6.204, 17.994], [3.19, 2.722, 23.799], [3.19, 6.224, 23.803], [1.978, 8.772, 12.404], [6.844, 6.19, 20.09], [0.612, 9.915, 12.96], [5.4, 3.622, 16.292], [3.754, 8.364, 15.396], [9.821, 7.964, 15.585], [9.656, 4.417, 15.286], [9.035, 1.081, 15.209], [3.633, 2.374, 16.686], [0.13, 2.479, 15.524], [1.938, 1.355, 15.753], [7.769, 2.812, 16.055], [2.352, 4.599, 12.076], [3.505, 5.09, 13.393], [0.318, 5.691, 10.734], [3.902, 0.601, 18.992], [1.648, 7.75, 14.998], [9.513, 2.716, 19.788], [0.385, 5.973, 16.24], [6.772, 4.499, 18.0], [2.917, 9.977, 16.409]]}, "structure_after_r2SCAN": {"cell_angstrom": [10.5, 10.5, 29.0], "elements": "O Si Si O O Si Si O O Si O O O O O O Si Si O O O O O Si O O O O O Si O O Si Si Si O O O O O Si O Si O O Si O Si O O O O O O Si Si Si O Si O Si O O O O O Si Si Si O O O O O O O Hf O O Hf Hf O Hf O Hf O O Hf O O O Hf O O Hf O Hf O O Hf O O O O Hf O O O Hf Hf O O O Hf O Hf O Hf O O O Hf O Hf O Hf O O O Hf O O Hf O O Hf O Hf O O O Hf O O O O Ti Y Y Y Y Y O O Y O O Ti O O O O O O O", "tags": "011101101001001000001100111100000101100011010011010001100011010011011000122121121211212112122221111211222212211222212111211221121211122122112122111111111111111111111", "positions_angstrom": [[3.617, 1.126, 7.318], [1.383, 1.742, 10.659], [8.226, 0.678, 11.835], [8.422, 1.073, 10.284], [2.63, 7.328, 5.492], [7.084, 5.699, 11.542], [0.873, 4.58, 11.725], [6.095, 4.151, 5.728], [9.844, 8.523, 13.141], [1.507, 3.139, 6.114], [9.418, 0.23, 5.945], [1.353, 7.957, 9.642], [2.141, 4.634, 5.875], [0.182, 6.115, 5.937], [6.084, 2.856, 10.105], [10.441, 2.784, 5.782], [6.279, 2.517, 5.919], [1.749, 6.162, 6.268], [7.219, 9.412, 6.797], [8.988, 1.961, 7.868], [4.373, 9.512, 13.409], [0.687, 3.156, 10.95], [2.459, 2.173, 5.218], [8.832, 9.543, 6.898], [4.046, 7.006, 13.111], [4.368, 8.437, 10.916], [9.432, 7.92, 10.605], [3.63, 6.531, 16.277], [9.32, 8.074, 6.502], [2.61, 7.685, 8.587], [4.846, 8.746, 6.258], [6.202, 2.205, 7.518], [6.778, 5.261, 6.719], [8.704, 8.227, 12.01], [9.443, 6.507, 6.873], [0.406, 0.956, 9.637], [7.256, 1.973, 12.292], [1.699, 2.822, 7.709], [9.465, 6.393, 8.505], [7.808, 2.2, 5.467], [2.206, 6.454, 15.46], [6.098, 6.41, 10.494], [3.26, 8.761, 6.035], [7.797, 6.891, 12.386], [5.09, 1.649, 5.202], [9.194, 1.832, 6.243], [2.803, 1.774, 9.86], [3.674, 8.487, 12.392], [9.324, 9.931, 8.396], [8.044, 4.461, 10.995], [3.969, 6.852, 8.901], [2.619, 8.9, 7.512], [6.53, 4.688, 8.219], [1.576, 0.924, 12.046], [6.902, 3.312, 11.41], [3.077, 2.262, 8.345], [6.088, 8.315, 7.164], [6.265, 6.781, 6.674], [10.482, 6.977, 9.76], [2.314, 5.214, 14.442], [3.602, 1.123, 5.687], [6.088, 4.539, 12.237], [8.343, 5.433, 6.374], [1.749, 6.509, 7.875], [7.76, 9.588, 11.89], [9.496, 0.731, 12.832], [5.746, 3.326, 8.596], [9.424, 0.904, 9.035], [5.132, 7.503, 9.848], [5.972, 8.356, 8.797], [3.092, 10.142, 5.184], [4.138, 3.494, 8.445], [7.244, 1.192, 17.837], [0.899, 8.148, 21.549], [0.948, 9.899, 23.504], [9.956, 9.921, 19.517], [2.314, 9.897, 22.029], [2.229, 4.592, 18.088], [4.784, 4.264, 14.354], [7.563, 2.891, 22.048], [0.627, 8.133, 19.397], [6.152, 1.146, 21.559], [8.637, 2.896, 18.01], [4.71, 4.636, 17.843], [10.154, 4.642, 23.14], [2.072, 8.078, 18.002], [9.007, 9.895, 23.569], [0.675, 4.618, 19.38], [10.497, 4.684, 13.064], [8.674, 4.64, 21.761], [9.869, 4.526, 17.694], [7.563, 6.392, 22.047], [3.75, 9.896, 23.563], [9.008, 6.395, 23.569], [2.314, 2.896, 22.026], [7.078, 9.882, 19.821], [6.149, 8.005, 19.432], [10.062, 6.366, 19.436], [4.914, 2.984, 19.711], [7.566, 9.893, 22.043], [2.006, 9.937, 19.863], [4.613, 8.41, 18.182], [6.193, 2.891, 23.52], [6.147, 4.64, 21.561], [2.313, 6.398, 22.029], [3.429, 8.148, 21.745], [9.89, 8.203, 17.695], [8.677, 8.143, 21.756], [10.153, 8.144, 23.139], [6.048, 4.69, 19.43], [8.805, 6.416, 15.845], [6.148, 8.136, 21.56], [9.007, 2.89, 23.573], [10.155, 1.144, 23.138], [6.194, 6.389, 23.52], [3.17, 9.867, 18.123], [0.897, 4.646, 21.548], [6.142, 1.276, 19.498], [8.789, 9.832, 15.941], [0.876, 10.366, 14.596], [0.95, 2.897, 23.505], [3.448, 2.888, 18.341], [7.419, 2.96, 19.825], [4.896, 4.645, 23.141], [6.192, 9.893, 23.51], [3.378, 6.371, 18.332], [2.044, 6.396, 19.922], [3.431, 1.145, 21.743], [9.789, 1.181, 17.656], [4.896, 8.144, 23.141], [4.848, 6.369, 19.7], [7.371, 8.076, 17.864], [0.637, 1.159, 19.353], [3.427, 4.649, 21.745], [0.949, 6.395, 23.506], [8.57, 9.894, 17.936], [0.902, 1.151, 21.547], [4.897, 1.144, 23.14], [2.011, 1.24, 17.779], [2.054, 2.8, 19.91], [8.68, 1.143, 21.753], [8.689, 6.367, 17.825], [3.75, 2.896, 23.556], [3.75, 6.398, 23.56], [2.086, 8.799, 12.286], [7.379, 6.363, 19.848], [0.78, 9.972, 12.859], [5.845, 3.729, 16.057], [4.262, 8.473, 15.24], [10.231, 8.149, 15.442], [10.169, 4.563, 15.209], [9.449, 1.238, 15.099], [4.128, 2.448, 16.47], [0.617, 2.584, 15.352], [2.416, 1.452, 15.478], [8.267, 3.005, 15.866], [2.53, 4.624, 11.949], [3.698, 5.162, 13.245], [0.444, 5.722, 10.646], [4.416, 0.735, 18.808], [2.077, 7.952, 14.885], [10.048, 2.873, 19.574], [0.821, 6.211, 16.209], [7.281, 4.661, 17.778], [3.414, 10.121, 16.178]]}, "run_times": ["melt and quench of 2 cells with the learned potential PET-MAD, 64 runs (165 atoms): 2,120 to 9,281 s each on 4 vCPUs (AMD EPYC, Intel Xeon).", "r²SCAN relaxation, 128 runs (165 atoms): 113 to 1,138 s each on 16 vCPUs (AMD EPYC, Intel Xeon).", "HSE06 single point, 4 runs (165 atoms): 720 to 931 s each on 16 vCPUs (Intel Xeon)."]}